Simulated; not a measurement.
{"conductor": "TiSi2 (C54)", "space_group": "Fddd", "grain_boundary": "asymmetric 82° boundary (-1 3 -2)/(-1 0 1)", "guest": "Cl", "series": ["4.97 guests per nm² at the asymmetric 82° boundary (-1 3 -2)/(-1 0 1) of TiSi2 (C54)"], "method_of_the_energies": "Plane-wave PAW DFT in our DFT code, at 0 K, without vibrations or spin–orbit coupling. The periodic cell has 176 atoms, and two boundaries about 16 Å apart, which an inversion makes alike. r²SCAN relaxed its atoms (to 0.015 eV/Å, on a coarser mesh, and without the program's test for saddles) and its third vector. The energies are single points on a mesh of 24 k-points in the whole zone, in a single layer along the normal, with a Gaussian smearing of 0.15 eV extrapolated to none, and with the search for lower electronic states on. Those in PBEsol and RPBE are on r²SCAN's structures, scaled evenly to each method's own bulk volume. The plane waves fade out smoothly around 540 eV in r²SCAN, 510 eV in PBEsol and 510 eV in RPBE. The segregation energy is the mean cost of moving a guest to the boundary from the perfect crystal, so a negative one favours the boundary. In the perfect crystal the guest is taken as an added atom, and has the lowest of 3 forms that r²SCAN relaxed, in holes that a learned potential proposed. That cell is fixed, and has 144 sites and 66 k-points. Any of the host's formula units that are gained or lost count at the bulk's energy. The clean boundary has the same cutoffs and k-points.", "method_of_the_resistance": "Landauer transmission at zero bias between two semi-infinite perfect crystals, from plane-wave PAW DFT in our DFT code, in r²SCAN, PBEsol and LAK (the meta-GGA of Lebeda, Aschebrock and Kümmel), all on one structure. The junction's potential comes from a slab of 256 atoms, with about 15 Å or more of each crystal, k-points that span 38 Å or more, a Gaussian smearing of 0.1 eV and no search for lower electronic states. Each crystal's potential comes from a bulk run of its own. The plane waves fade out smoothly around 540 eV in r²SCAN, 510 eV in PBEsol and 570 eV in LAK. The conductance per area, G, is averaged over the electrons' energies at 300 K, with the atoms at rest, and is summed over 62 inequivalent k-points in r²SCAN, on a fixed mesh of 12×10. With G₁ and G₂ the perfect crystals' ballistic conductances, the specific resistance is 1/G − (1/G₁ + 1/G₂)/2, a formula that takes the arriving electrons' directions to be randomised. 1 fΩ m² is 10⁻¹⁵ Ω m². The junction is one boundary of the periodic cell, cut midway to the next on each side, and not relaxed again. The program's second, refined self-consistent run was left out.", "structure_found_by": "The clean boundary is the lowest that r²SCAN relaxed after a search on learned potentials. Each of its repeats was given 4 guests. 4 independent searches, and one more from their best, made 9,844 trials on the learned PET-MAD-XS, many with annealing, that varied the guests' places and the host's atoms. The learned PET-MAD ranked the best, and another learned potential annealed the lowest again. r²SCAN relaxed 25 candidates, and this is the lowest that ended soundly, as the relaxation's mesh ranked them. No larger repeat was tried, and the search kept the boundary to a layer about 10 Å thick. The host could rebuild, so the added resistance includes any change of the host's own form, and the segregation energy any gain that the clean boundary's search had missed.", "tests": "For three lone O and C atoms at such boundaries in Ru and Cu, finer meshes at the boundary changed the segregation energy by at most 0.025 eV (2.5%). A finer sum over k-points, with 15 Å of each crystal in place of 11, changed the added resistance by at most 3% of itself. Thicker grains weren't tested with a guest. Without one, grains about 1.7 times as thick changed the resistance by 7% in MoSi2, by 4% in Cu and by under 2% in seven other conductors. On 15 ordered grain boundaries in 11 conductors, 25 Å of each crystal in the slab changed the resistance by at most 0.5%. As a second code, SIESTA with TBtrans repeated 21 of our smaller general boundaries and faults in PBEsol, on the same structures and by the same formula. Of those, 9 had guests, and all were drawn at random. Our DFT code's whole resistance differed from SIESTA's by a median 0.9%, and by at most 19%.", "lab_check": "We found no usable measurement of what a known amount of an impurity adds to a boundary's resistance. On elemental metals' clean boundaries this method missed its lab check, as in earlier studies, since real polycrystals resisted up to several times as much. These energies haven't been compared with measurements.", "geometry": {"chosen": "At random, from the boundaries with unlike planes on the two sides that fit a small periodic cell, are turned by over 15° and lie over 10° from a symmetric one. It stands for a general boundary, but isn't a draw from a real film's.", "lower grain": {"plane": "(-1 3 -2)", "along_x": "[-3 -1 0]"}, "upper grain": {"plane": "(-1 0 1)", "along_x": "[0 -1 0]"}, "disorientation_deg": 82, "that_smallest_equivalent_rotation's_axis_from_the_boundary's_normal_deg": 90, "largest_strain_of_either_grain_in_the_plane_percent": 0.24, "r²SCAN_lattice_constants_A": [4.779, 8.228, 8.521]}, "doubts": ["Some of these results are doubtful; see the notes after them."], "guests_per_nm2": 4.97, "resistance": {"r²SCAN": {"specific_resistance_fOhm_m2": 2.93, "conductance_per_fOhm_m2": 0.222, "perfect_crystal's_ballistic_conductance_per_fOhm_m2": {"lower grain": 0.629, "upper grain": 0.645}, "percent_of_channels_reflected": {"lower grain": 64.7, "upper grain": 65.6}, "percent_that_must_reflect_for_want_of_a_channel_at_the_same_wavevector_of_this_cell": {"lower grain": 8.0, "upper grain": 10.0}, "change_in_the_resistance_on_every_other_k_point_percent": -0.6}, "PBEsol": {"specific_resistance_fOhm_m2": 2.81, "conductance_per_fOhm_m2": 0.2285, "perfect_crystal's_ballistic_conductance_per_fOhm_m2": {"lower grain": 0.629, "upper grain": 0.645}, "percent_of_channels_reflected": {"lower grain": 63.7, "upper grain": 64.6}, "percent_that_must_reflect_for_want_of_a_channel_at_the_same_wavevector_of_this_cell": {"lower grain": 7.0, "upper grain": 9.0}, "change_in_the_resistance_on_every_other_k_point_percent": -0.7}, "LAK": {"specific_resistance_fOhm_m2": 3.0, "conductance_per_fOhm_m2": 0.2193, "perfect_crystal's_ballistic_conductance_per_fOhm_m2": {"lower grain": 0.634, "upper grain": 0.649}, "percent_of_channels_reflected": {"lower grain": 65.4, "upper grain": 66.2}, "percent_that_must_reflect_for_want_of_a_channel_at_the_same_wavevector_of_this_cell": {"lower grain": 8.0, "upper grain": 10.0}, "change_in_the_resistance_on_every_other_k_point_percent": -0.2}}, "its_range_across_methods_as_percent_of_their_mean": 6.7, "resistivity_that_one_such_boundary_across_a_line_every_10_nm_would_add_uOhm_cm": {"r²SCAN": 29.3, "PBEsol": 28.1, "LAK": 30.0}, "the_clean_boundary": {"r²SCAN_energy_J_m2": 1.03, "specific_resistance_fOhm_m2": {"r²SCAN": 2.01, "PBEsol": 2.01, "LAK": 1.97}}, "added_resistance": {"fOhm_m2": {"r²SCAN": 0.93, "PBEsol": 0.8, "LAK": 1.03}, "as_percent_of_the_clean": {"r²SCAN": 46.1, "PBEsol": 39.6, "LAK": 52.1}, "agreement": "Every method has the resistance rise.", "fOhm_m2_on_every_other_k_point": {"r²SCAN": 0.86, "PBEsol": 0.72, "LAK": 0.97}}, "the_boundary": {"about": "In r²SCAN, against the perfect crystal with as many atoms. An atom is disturbed if its dozen or so nearest neighbours lie, as a root mean square, over 0.25 Å from their places on either side, where one of the wrong element counts as missing. Those counts, the distances and the holes are of the host's atoms alone. A guest's neighbours reach to 1.25 times its shortest bond to another element, allowing for the atoms' sizes.", "guests": [{"height_over_the_boundary's_plane_A": 0.3, "neighbours_A": [["Ti", 2.34], ["Ti", 2.51]], "Voronoi_volume_A3": 21.3, "Bader_charge_e": -0.73}, {"height_over_the_boundary's_plane_A": -0.5, "neighbours_A": [["Ti", 2.4], ["Ti", 2.44]], "Voronoi_volume_A3": 21.3, "Bader_charge_e": -0.68}, {"height_over_the_boundary's_plane_A": -0.5, "neighbours_A": [["Ti", 2.33], ["Ti", 2.39]], "Voronoi_volume_A3": 22.6, "Bader_charge_e": -0.68}, {"height_over_the_boundary's_plane_A": 0.2, "neighbours_A": [["Si", 2.2], ["Ti", 2.54]], "Voronoi_volume_A3": 22.2, "Bader_charge_e": -0.77}], "the_guest_in_the_bulk": {"sort": "an added atom", "neighbours_A": [["Ti", 2.5], ["Ti", 2.5], ["Ti", 2.61], ["Ti", 2.68], ["Ti", 2.76]], "Voronoi_volume_A3": 14.9, "Bader_charge_e": -0.83}, "host's_atoms_gained_by_each_repeat": -6, "with_the_guests": {"repeat's_area_A2": 80.5, "excess_volume_A3_per_A2": 1.56, "disturbed_atoms_per_nm2": 39.7, "thickness_of_their_layer_A": 6.5, "change_in_pairs_within_2.99_A_per_nm2": {"Si–Si": -9.9, "Si–Ti": -22.4, "Ti–Ti": 0.0}, "shortest_distances_A": {"Si–Si": {"here": 2.32, "in_the_bulk": 2.52}, "Si–Ti": {"here": 2.46, "in_the_bulk": 2.55}, "Ti–Ti": {"here": 3.09, "in_the_bulk": 3.19}}, "roomiest_hole's_distance_to_its_atoms_A": {"here": 3.32, "in_the_bulk": 1.74}}, "clean": {"repeat's_area_A2": 80.5, "excess_volume_A3_per_A2": 0.04, "disturbed_atoms_per_nm2": 29.8, "thickness_of_their_layer_A": 3.9, "change_in_pairs_within_2.99_A_per_nm2": {"Si–Si": 1.2, "Si–Ti": -9.9, "Ti–Ti": 3.7}, "shortest_distances_A": {"Si–Si": {"here": 2.42, "in_the_bulk": 2.52}, "Si–Ti": {"here": 2.44, "in_the_bulk": 2.55}, "Ti–Ti": {"here": 2.93, "in_the_bulk": 3.19}}, "roomiest_hole's_distance_to_its_atoms_A": {"here": 2.03, "in_the_bulk": 1.74}}}, "structure": {"repeat_in_the_plane_A": [[8.2465, 0.0, 0.0], [0.0123, 9.7648, 0.0]], "lower_crystal": {"fills_the_heights_below_A": 0.0, "vectors_A": [[-8.2465, 0.0, 0.0], [-0.0123, -9.7648, 0.0], [-2.0619, -4.3021, 1.0387]], "atoms_A": [["Ti", 2.086, 9.994, 2.598], ["Ti", 4.146, 7.554, 2.596], ["Si", 6.868, 4.547, 1.585], ["Si", 5.539, 5.679, 3.609], ["Si", 5.526, 6.378, 0.493], ["Si", 2.767, 8.729, 4.7]]}, "atoms_between_A": [["Si", 5.522, 6.388, 0.494], ["Si", 3.457, 8.833, 0.506], ["Ti", 0.011, 6.416, 0.541], ["Ti", 6.195, 8.839, 0.555], ["Si", 2.741, 6.417, 0.565], ["Si", 0.68, 8.873, 0.566], ["Si", 1.402, 4.506, 1.496], ["Si", 3.451, 2.069, 1.515], ["Ti", 4.137, 4.516, 1.533], ["Ti", 6.202, 2.088, 1.548], ["Si", 6.88, 4.534, 1.552], ["Si", 0.691, 2.095, 1.562], ["Si", 1.409, 7.566, 2.59], ["Si", 7.593, 0.237, 2.594], ["Ti", 4.141, 7.563, 2.595], ["Si", 4.786, 0.267, 2.613], ["Si", 6.89, 7.576, 2.651], ["Ti", 2.067, 0.248, 2.657], ["Si", 5.531, 5.61, 3.511], ["Si", 7.614, 3.221, 3.586], ["Si", 2.747, 5.688, 3.593], ["Ti", 2.106, 3.254, 3.604], ["Ti", 0.034, 5.65, 3.615], ["Si", 4.802, 3.24, 3.664], ["Si", 5.452, 8.793, 4.618], ["Ti", 6.227, 1.403, 4.69], ["Ti", 0.048, 8.784, 4.692], ["Si", 3.464, 1.396, 4.711], ["Si", 0.714, 1.497, 4.785], ["Si", 2.716, 8.78, 4.834], ["Si", 6.798, 6.935, 5.309], ["Si", 1.47, 6.773, 5.452], ["Si", 3.541, 4.36, 5.553], ["Ti", 4.161, 6.879, 5.613], ["Si", 0.78, 4.381, 5.683], ["Ti", 6.226, 4.459, 5.706], ["Si", 4.918, 2.499, 6.737], ["Si", 7.644, 2.549, 6.771], ["Si", 1.404, 0.135, 6.772], ["Si", 7.015, 0.164, 6.798], ["Ti", 4.134, 0.074, 6.831], ["Ti", 2.145, 2.654, 6.924], ["Cl", 6.825, 5.638, 7.752], ["Cl", 4.58, 7.682, 7.762], ["Cl", 1.609, 6.928, 8.44], ["Cl", 3.785, 4.515, 8.609], ["Si", 2.593, 0.76, 8.791], ["Ti", 6.12, 3.61, 8.816], ["Si", 5.591, 1.046, 8.819], ["Ti", 8.228, 1.101, 8.851], ["Si", 0.528, 3.586, 8.982], ["Si", 0.208, 8.409, 9.271], ["Si", 6.753, 9.679, 10.824], ["Ti", 4.048, -0.01, 10.831], ["Ti", 2.028, 2.362, 10.852], ["Si", 4.841, 2.393, 10.907], ["Ti", 4.066, 4.833, 10.912], ["Si", 1.392, 9.696, 10.913], ["Si", 7.467, 2.359, 10.924], ["Ti", 2.021, 7.26, 10.924], ["Si", 6.822, 4.767, 10.942], ["Si", 7.497, 7.172, 10.985], ["Si", 1.299, 4.817, 11.009], ["Si", 4.699, 7.314, 11.098], ["Si", 0.65, 1.235, 12.971], ["Ti", 6.119, 1.234, 12.975], ["Si", 3.346, 1.216, 12.981], ["Si", 2.714, 3.651, 12.984], ["Ti", 6.122, 6.132, 12.985], ["Ti", 8.19, 3.683, 12.992], ["Ti", 8.17, 8.562, 13.001], ["Si", 2.723, 8.54, 13.011], ["Si", 3.321, 6.104, 13.018], ["Si", 5.398, 3.677, 13.02], ["Si", 5.42, 8.578, 13.048], ["Si", 0.661, 6.121, 13.049], ["Si", 1.266, 2.5, 15.075], ["Si", 6.841, 2.497, 15.077], ["Ti", 4.049, 2.502, 15.077], ["Ti", 1.995, 0.069, 15.079], ["Si", 7.466, 0.063, 15.09], ["Si", 6.847, 7.382, 15.089], ["Si", 7.462, 4.933, 15.09], ["Ti", 2.008, 4.94, 15.09], ["Si", 4.782, 4.941, 15.094], ["Ti", 4.053, 7.388, 15.096], ["Si", 4.76, 0.068, 15.103], ["Si", 1.276, 7.39, 15.109]], "upper_crystal": {"fills_the_heights_above_A": 16.128, "vectors_A": [[0.0062, 4.8824, 0.0], [-8.2465, 0.0, 0.0], [4.1222, -1.1683, 2.0842]], "atoms_A": [["Ti", 2.004, 9.828, 15.087], ["Ti", 4.061, 7.387, 15.086], ["Si", 7.461, 4.946, 15.087], ["Si", 4.78, 4.946, 15.086], ["Si", 6.844, 7.387, 15.086], ["Si", 1.278, 7.387, 15.086]]}}, "notes_on_the_results": {"doubts": ["The host has changed its form, which the added resistance includes. With the guests taken out again, r²SCAN relaxes it to 7.94 eV a repeat above the clean form, where it has 2.35 fΩ m² against the clean form's 2.01.", "The segregation energy counts from the guest as an added atom in the bulk. ", "Fewer than two of the independent searches ended on a form that r²SCAN puts within 0.03 J/m² of this one, so a lower one may well exist."]}, "run_times": ["search for the boundary's low forms, on the learned potentials PET-MAD-XS and PET-MAD, 5 runs: 5,467 to 5,489 s each on 32 vCPUs (AMD EPYC).", "anneals by molecular dynamics, and relaxations with a learned potential, and not DFT, 3 runs (176 to 188 atoms): 714 to 948 s each on one shared H100.", "r²SCAN relaxation of a form of the boundary, in our DFT code, 25 runs (176 to 194 atoms): 160 to 477 s each on 16 vCPUs (AMD EPYC, AMD EPYC 9755, Intel Xeon, Intel Xeon 6975P-C, Intel Xeon Platinum 8259CL, Intel Xeon Platinum 8488C).", "r²SCAN single points of the grains' perfect crystals, in our DFT code, 2 runs (6 atoms): 7 to 14 s each on one H100.", "r²SCAN relaxation of the clean boundary, in our DFT code (180 atoms): 10 s on one H100.", "relaxations of the guest in the perfect crystal's holes, on the learned potential PET-MAD (145 atoms): 371 s on 32 vCPUs (AMD EPYC).", "r²SCAN relaxation of the guest in the perfect crystal, in our DFT code, 3 runs (145 atoms): 11 to 15 s each on one H100.", "r²SCAN single point of the perfect supercell, in our DFT code (144 atoms): 43 s on 16 vCPUs (AMD EPYC).", "r²SCAN single point of the guest in the perfect crystal, in our DFT code (145 atoms): 53 s on one H100.", "r²SCAN single point of the perfect supercell, in our DFT code (144 atoms): 47 s on one H100.", "PBEsol relaxation of the bulk, in our DFT code (6 atoms): 30 s on 16 vCPUs (AMD EPYC).", "PBEsol single point of the guest in the perfect crystal, in our DFT code (145 atoms): 38 s on one H100.", "PBEsol single point of the perfect supercell, in our DFT code (144 atoms): 27 s on one H100.", "RPBE relaxation of the bulk, in our DFT code (6 atoms): 29 s on 16 vCPUs (AMD EPYC).", "RPBE single point of the guest in the perfect crystal, in our DFT code (145 atoms): 30 s on one H100.", "RPBE single point of the perfect supercell, in our DFT code (144 atoms): 27 s on one H100.", "r²SCAN single point of the bicrystal with its guests, in our DFT code (176 atoms): 51 s on one H100.", "PBEsol single point of the bicrystal with its guests, in our DFT code (176 atoms): 653 s on 16 vCPUs (Intel Xeon).", "PBEsol single points of the grains' perfect crystals, in our DFT code (6 atoms): 14 s on one H100.", "RPBE single point of the bicrystal with its guests, in our DFT code (176 atoms): 25 s on one H100.", "RPBE single points of the grains' perfect crystals, in our DFT code (6 atoms): 13 s on one H100.", "r²SCAN single point of the bicrystal, in our DFT code (180 atoms): 41 s on one H100.", "PBEsol single point of the bicrystal, in our DFT code (180 atoms): 22 s on one H100.", "RPBE single point of the bicrystal, in our DFT code (180 atoms): 25 s on one H100.", "r²SCAN transmission in our DFT code (256 atoms): 1,422 s on 32 vCPUs (AMD EPYC).", "PBEsol transmission in our DFT code, 2 runs (256 to 258 atoms): 84 to 110 s each on one H100.", "LAK transmission in our DFT code (256 atoms): 4,621 s on 32 vCPUs (Intel Xeon).", "r²SCAN transmission in our DFT code, 2 runs (252 to 258 atoms): 95 to 101 s each on one H100.", "LAK transmission in our DFT code (258 atoms): 111 s on one H100.", "r²SCAN relaxation of the boundary with its guests taken out again, in our DFT code (168 atoms): 541 s on 16 vCPUs (Intel Xeon 6975P-C)."]}